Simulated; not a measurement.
{"formula": "CrCuAl2", "space_group": "P4/mmm", "property": "electric field gradients and quadrupole couplings", "method": {"name": "r²SCAN", "program": "dft", "known_error": "In our tests on 74 crystals, none a known magnet or with a U, 83 quadrupole couplings lay typically 10% from the measured ones, but small ones can be far off, and in four salts with nearly degenerate d orbitals Fe's Mössbauer splittings were mostly 1.6 to 3 times too large."}, "notes": ["The gradients are for atoms at rest. Vzz is the tensor's principal value of largest size. A coupling is the size of eQVzz/h, for the isotope's tabulated quadrupole moment Q (Stone, IAEA, INDC(NDS)-0833, 2021).", "The gradients are those of the magnetic state, whose order, uneven filling of the orbitals or slight distortion can give a site a gradient or an asymmetry that the structure's symmetry forbids. Where it makes a site's atoms differ, the largest is given. An NQR line leaves out the hyperfine field of that order, which would split it.", "The remaining notes are on the crystal's structure and ground state.", "r²SCAN puts the magnetic metals Cr, Fe and Co too low in energy beside many of their compounds, so one that has been made can seem unstable, most of all where that element is among its competing phases.", "r²SCAN can give a metal moments that are too large, or that the real one lacks, and can choose the wrong order."], "caution": "Some of these results are doubtful; see the notes after them.", "values": {"sites": {"Cr": {"Vzz_1e21_V_per_m2": -0.81, "asymmetry": 0.0, "isotope": "53Cr", "quadrupole_coupling_size_MHz": 2.93, "highest_NQR_line_MHz": 1.46}, "Cu": {"Vzz_1e21_V_per_m2": 4.97, "asymmetry": 0.0, "Vzz_axis": "along c", "isotope": "63Cu", "quadrupole_coupling_size_MHz": 26.5, "highest_NQR_line_MHz": 13.2}, "Al": {"Vzz_1e21_V_per_m2": 1.47, "asymmetry": 0.94, "isotope": "27Al", "quadrupole_coupling_size_MHz": 5.22, "highest_NQR_line_MHz": 1.4}}}, "structure": {"cell": {"a": 4.059, "c": 3.295}, "sites": [["Cr", "1a", 0, 0, 0], ["Cu", "1c", 0.5, 0.5, 0], ["Al", "2e", 0, 0.5, 0.5]], "relaxed_in": "r²SCAN", "starting_structure": "a calculated one from the Alexandria database"}, "ground_state": {"method": "r²SCAN", "program": "dft", "energy_above_hull_meV_per_atom": 55, "magnetic_order": "antiferromagnetic"}, "notes_on_the_results": {"notes": ["By Löwdin's projections, Cu's d orbitals hold 9.70 electrons, and dxy + dx²−y² − (dxz + dyz)/2 − dz² is 0.00, with z along the axis of Vzz. These counts move charge from anions to cations, so they compare only between sites with like neighbours, and to about 0.03 electron. A positive imbalance makes Vzz more positive, but uneven p orbitals, which aren't counted, often outweigh it.", "At Cr and Al, a coarser mesh of k-points may change the gradient by up to a quarter, or by 0.04 × 10²¹ V/m² where it is small.", "Where the asymmetry is near 1, Vzz's sign and axis say little."]}, "run_times": {"this_property": ["r²SCAN single point with electric field gradients, 2 runs (8 atoms, spin-polarised): 19 s (1,690 k-points) and 58 s (3,528 k-points) on 16 vCPUs (AMD EPYC).", "r²SCAN single point (8 atoms, 810 k-points, spin-polarised): 50 s on 4 vCPUs (AMD EPYC).", "Together these used 24 vCPU-minutes."]}}